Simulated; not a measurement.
{"material": "amorphous Zr₀.₆Tm₀.₄O₁.₈ on InP", "family": "amorphous insulators on silicon, germanium and other cubic channels", "design": {"channel": "InP", "host": "Zr", "guest": "Tm", "share": 0.4, "nitrogen": 0}, "what": "one periodic stack of amorphous Zr₀.₆Tm₀.₄O₁.₈ and InP(001), with two interfaces", "formula": "In48Tm20Zr30O102P40", "method": "A stack is periodic, with two abrupt interfaces on InP(001), and has no native oxide, interlayer, hydrogen or fixed charge. Both of the channel's faces end in In. The insulator has just enough extra anions to take the electrons of the faces' cut bonds. The insulator was melted and quenched between the faces by the learned potential PET-MAD, with every mass set to 25 u, under restraints that keep the channel whole, its back bonds free of anions, the anions apart and the film unpolarised. Then r²SCAN relaxed it for up to about eight steps at one k-point, with the channel's inner planes held, and lined up the two sides by the potentials at their atoms. The insulator's edges are medians over 6 cells of the glass alone, which PET-MAD quenched and r²SCAN relaxed. They are from PBE0 with 1/ε∞ of exact exchange, in one snapshot of PET-MAD's zero-point and 300 K vibrations. The channel's edges are HSE06's at r²SCAN's lattice, with the valence edge raised as spin–orbit coupling raises r²SCAN's. The code is our DFT code, but for the channel's lattice and spin–orbit shift and the glass's ε∞, which are VASP's.", "check_against_measurements": {"summary": "This method failed its check, against internal photoemission from one group on 12 channels and photoemission from seven groups on silicon. Between channels, a change in the insulator's conduction edge over the channel's valence edge was 0.68 eV off (root mean square), where 0.5 was allowed and predicting no change gives 0.70. A change of insulator was 0.69 eV off for electrons, against 0.64, and 0.87 for holes, against 0.92. Without silica, both were about twice as far off as predicting no change. Against internal photoemission, the conduction edges of insulators other than silica lay 0.5 eV too low on silicon, on average, and 0.5 eV too high on germanium. Barriers for holes were 0.7 eV too high on average, and Al₂O₃'s and HfO₂'s on silicon 0.9 to 2.3 eV too high. Nine of the alloy channels weren't compared, SiGe among them. The channel's gap, which the barrier for electrons subtracts, is unchecked, as are the density, the permittivity and the bonds.", "properties": {}}, "known_limit": "Where our DFT code holds a lanthanide's 4f shell in the core, it uses pslibrary's PAW files with an added f projector. That projector was set by agreement with VASP, so a repeat in VASP isn't wholly independent.", "caveats": ["The potential feels no long-range field, and it sets where the ions near the interface end up, and so the interface's dipole. Melting eight pairs again in r²SCAN moved their mean barriers by up to 0.7 eV, and the standard errors leave that out.", "A stack has a gap if r²SCAN gives it over 0.3 eV at its one k-point. The others are averaged in, and the mean is unsound if they are the majority.", "The learned potential treated Tm as Lu. DFT has Tm with its 4f shell in the core, so the edges leave out any 4f levels.", "By our own rule, a cell is partly crystallised if its cations' strongest Bragg peak is over half a perfect crystal's. Glassy ones have 0.15 to 0.4 of it, and some lie between.", "The hybrid's gaps of these glasses can miss those of real films by about 2 eV either way. Silica's is 9.9 eV against a measured 8.9 (Afanas'ev and Stesmans, 2000)."], "this_stack": {"electron_barrier_ev": 2.196, "hole_barrier_ev": 2.412, "r2scan_gap_at_one_k_point_ev": 1.755}, "mean_of_all_stacks": {"electron_barrier_ev": 2.304, "hole_barrier_ev": 2.303, "percent_with_a_gap": 100.0}, "partly_crystallised": false, "strongest_bragg_peak_of_the_cations": 0.253, "mean_atom_of_the_channel_faces": {"bonds_to_insulator_anions": 2.562, "bonds_to_insulator_cations": 0.062, "bonds_along_the_face": 0.0, "share_with_under_four_bonds": 0.0}, "largest_force_left_ev_angstrom": 0.131, "quench_ps": 13.8, "structure_from_learned_potential": {"lattice_angstrom": [[11.81, 0.0, 0.0], [0.0, 11.81, 0.0], [0.0, 0.0, 31.866]], "sites_fractional": [["In", 0.9676, 0.9741, 0.4698], ["In", 0.2907, 0.2819, 0.459], ["In", 0.9741, 0.4352, 0.4844], ["In", 0.2642, 0.7725, 0.4688], ["In", 0.5201, 0.9899, 0.459], ["In", 0.7441, 0.2278, 0.4573], ["In", 0.5051, 0.5227, 0.4694], ["In", 0.7475, 0.7342, 0.446], ["P", 0.1179, 0.3726, 0.4235], ["P", 0.3892, 0.1278, 0.4167], ["P", 0.1181, 0.8759, 0.4233], ["P", 0.373, 0.636, 0.4193], ["P", 0.6215, 0.3783, 0.422], ["P", 0.8836, 0.1157, 0.4151], ["P", 0.627, 0.872, 0.4071], ["P", 0.8912, 0.6, 0.4193], ["In", 0.0041, 0.2519, 0.3712], ["In", 0.2493, 0.0022, 0.3735], ["In", 0.9984, 0.744, 0.3729], ["In", 0.2456, 0.5035, 0.3742], ["In", 0.5057, 0.2564, 0.3701], ["In", 0.7547, 0.0037, 0.3675], ["In", 0.4932, 0.7451, 0.368], ["In", 0.7506, 0.4977, 0.3721], ["P", 0.125, 0.125, 0.3243], ["P", 0.375, 0.375, 0.3243], ["P", 0.125, 0.625, 0.3243], ["P", 0.375, 0.875, 0.3243], ["P", 0.625, 0.125, 0.3243], ["P", 0.875, 0.375, 0.3243], ["P", 0.625, 0.625, 0.3243], ["P", 0.875, 0.875, 0.3243], ["In", 0.0, 0.0, 0.278], ["In", 0.25, 0.25, 0.278], ["In", 0.0, 0.5, 0.278], ["In", 0.25, 0.75, 0.278], ["In", 0.5, 0.0, 0.278], ["In", 0.75, 0.25, 0.278], ["In", 0.5, 0.5, 0.278], ["In", 0.75, 0.75, 0.278], ["P", 0.125, 0.375, 0.2316], ["P", 0.375, 0.125, 0.2316], ["P", 0.125, 0.875, 0.2316], ["P", 0.375, 0.625, 0.2316], ["P", 0.625, 0.375, 0.2316], ["P", 0.875, 0.125, 0.2316], ["P", 0.625, 0.875, 0.2316], ["P", 0.875, 0.625, 0.2316], ["In", 0.0, 0.25, 0.1853], ["In", 0.25, 0.0, 0.1853], ["In", 0.0, 0.75, 0.1853], ["In", 0.25, 0.5, 0.1853], ["In", 0.5, 0.25, 0.1853], ["In", 0.75, 0.0, 0.1853], ["In", 0.5, 0.75, 0.1853], ["In", 0.75, 0.5, 0.1853], ["P", 0.125, 0.125, 0.139], ["P", 0.375, 0.375, 0.139], ["P", 0.125, 0.625, 0.139], ["P", 0.375, 0.875, 0.139], ["P", 0.625, 0.125, 0.139], ["P", 0.875, 0.375, 0.139], ["P", 0.625, 0.625, 0.139], ["P", 0.875, 0.875, 0.139], ["In", 0.9985, 0.0045, 0.0914], ["In", 0.2527, 0.2447, 0.0937], ["In", 0.0023, 0.4969, 0.0919], ["In", 0.2481, 0.7499, 0.0922], ["In", 0.4988, 0.0024, 0.0929], ["In", 0.7522, 0.2536, 0.0919], ["In", 0.5064, 0.4963, 0.0929], ["In", 0.7412, 0.7553, 0.0917], ["P", 0.1246, 0.363, 0.0472], ["P", 0.381, 0.1293, 0.0443], ["P", 0.1371, 0.8881, 0.046], ["P", 0.3691, 0.6136, 0.0482], ["P", 0.6535, 0.4006, 0.0478], ["P", 0.8743, 0.1292, 0.0432], ["P", 0.6159, 0.8803, 0.043], ["P", 0.8788, 0.6354, 0.0452], ["In", 0.0297, 0.2218, 0.9959], ["In", 0.2799, 0.9911, 0.9927], ["In", 0.9781, 0.7892, 0.0055], ["In", 0.2752, 0.4553, 0.0009], ["In", 0.5273, 0.2645, 0.012], ["In", 0.7407, 0.0116, 0.9952], ["In", 0.4676, 0.7587, 0.0032], ["In", 0.7884, 0.5591, 0.9804], ["O", 0.9717, 0.7284, 0.837], ["Tm", 0.4542, 0.3673, 0.856], ["O", 0.8406, 0.8487, 0.4875], ["Zr", 0.4759, 0.7634, 0.7474], ["O", 0.4913, 0.7816, 0.5897], ["O", 0.7086, 0.0622, 0.577], ["O", 0.7991, 0.2884, 0.7748], ["O", 0.9789, 0.9567, 0.8742], ["O", 0.4608, 0.3762, 0.7475], ["Zr", 0.9392, 0.7974, 0.6514], ["O", 0.8628, 0.045, 0.7424], ["Tm", 0.302, 0.5145, 0.5407], ["O", 0.0512, 0.7908, 0.7036], ["O", 0.4267, 0.4134, 0.6484], ["O", 0.4386, 0.4028, 0.9804], ["O", 0.8083, 0.7013, 0.9402], ["O", 0.148, 0.1928, 0.7812], ["Zr", 0.5233, 0.5231, 0.9468], ["O", 0.6863, 0.4488, 0.9463], ["Tm", 0.0204, 0.9948, 0.5762], ["Zr", 0.5203, 0.4601, 0.6945], ["Zr", 0.1599, 0.516, 0.8314], ["O", 0.6676, 0.5214, 0.6675], ["O", 0.6239, 0.1588, 0.7854], ["O", 0.8427, 0.8034, 0.7718], ["O", 0.9954, 0.1899, 0.7065], ["O", 0.7801, 0.7863, 0.8698], ["O", 0.87, 0.9178, 0.6062], ["O", 0.424, 0.1789, 0.6586], ["O", 0.6611, 0.9541, 0.937], ["O", 0.9181, 0.51, 0.9331], ["Zr", 0.2522, 0.1396, 0.6793], ["O", 0.3577, 0.426, 0.4853], ["O", 0.2457, 0.2992, 0.7004], ["O", 0.3246, 0.509, 0.8523], ["O", 0.2742, 0.9003, 0.5688], ["O", 0.381, 0.1293, 0.7379], ["O", 0.9161, 0.5669, 0.755], ["Zr", 0.4053, 0.9064, 0.6119], ["O", 0.0456, 0.9185, 0.789], ["Tm", 0.009, 0.5027, 0.5824], ["O", 0.8978, 0.9299, 0.9769], ["O", 0.1412, 0.0699, 0.5338], ["O", 0.1555, 0.0168, 0.7094], ["O", 0.1955, 0.5724, 0.5951], ["O", 0.7522, 0.9917, 0.8169], ["O", 0.9327, 0.5678, 0.5254], ["O", 0.0668, 0.7796, 0.9472], ["O", 0.8307, 0.5236, 0.8563], ["O", 0.5738, 0.885, 0.5117], ["Tm", 0.7286, 0.9206, 0.743], ["Zr", 0.8528, 0.4493, 0.7992], ["O", 0.249, 0.4358, 0.7806], ["Tm", 0.0133, 0.7375, 0.7687], ["O", 0.5124, 0.0222, 0.8669], ["O", 0.8508, 0.3072, 0.5024], ["O", 0.622, 0.1516, 0.9747], ["O", 0.0934, 0.5911, 0.8883], ["Zr", 0.4235, 0.6499, 0.8636], ["Tm", 0.8106, 0.3618, 0.9063], ["Zr", 0.3762, 0.9182, 0.8898], ["Tm", 0.8048, 0.1992, 0.7133], ["O", 0.7078, 0.189, 0.8848], ["O", 0.3459, 0.9747, 0.6705], ["O", 0.5938, 0.6767, 0.9645], ["O", 0.1597, 0.6448, 0.7905], ["O", 0.3052, 0.7781, 0.7284], ["Tm", 0.2425, 0.4474, 0.6452], ["Zr", 0.2051, 0.8567, 0.6847], ["O", 0.1008, 0.4019, 0.5358], ["O", 0.703, 0.4888, 0.7626], ["O", 0.6188, 0.3602, 0.8308], ["Zr", 0.7318, 0.3737, 0.6433], ["Zr", 0.7732, 0.1615, 0.8242], ["Tm", 0.8251, 0.2141, 0.5603], ["Zr", 0.9084, 0.6503, 0.8877], ["O", 0.882, 0.3032, 0.8485], ["O", 0.8006, 0.8779, 0.6795], ["O", 0.6435, 0.3146, 0.6998], ["O", 0.6377, 0.7536, 0.7314], ["O", 0.6709, 0.067, 0.6993], ["Tm", 0.2775, 0.5905, 0.7445], ["O", 0.4507, 0.6036, 0.7173], ["O", 0.0269, 0.4188, 0.8027], ["Zr", 0.5669, 0.1217, 0.9143], ["Tm", 0.1445, 0.9884, 0.8422], ["O", 0.1695, 0.1788, 0.6279], ["O", 0.3546, 0.927, 0.483], ["O", 0.9518, 0.1234, 0.8124], ["Zr", 0.0505, 0.2572, 0.8319], ["Zr", 0.8794, 0.8828, 0.8299], ["O", 0.052, 0.8391, 0.5423], ["O", 0.8552, 0.375, 0.5981], ["Zr", 0.4467, 0.2542, 0.6044], ["O", 0.665, 0.0828, 0.4871], ["O", 0.1731, 0.5483, 0.6957], ["Zr", 0.5004, 0.0515, 0.6964], ["O", 0.2894, 0.7506, 0.8771], ["Tm", 0.0397, 0.9586, 0.9347], ["O", 0.1408, 0.0974, 0.9662], ["Tm", 0.7558, 0.6231, 0.7204], ["Zr", 0.5733, 0.7286, 0.5388], ["Zr", 0.6171, 0.3302, 0.771], ["O", 0.6088, 0.299, 0.6034], ["O", 0.9623, 0.3013, 0.942], ["O", 0.6327, 0.6486, 0.4834], ["O", 0.2838, 0.7813, 0.635], ["O", 0.5122, 0.7891, 0.8903], ["Zr", 0.2188, 0.7012, 0.9325], ["O", 0.3754, 0.6111, 0.9344], ["Zr", 0.7354, 0.0047, 0.6383], ["Tm", 0.9857, 0.253, 0.6442], ["O", 0.3026, 0.2041, 0.5175], ["Tm", 0.4592, 0.0676, 0.8025], ["O", 0.8085, 0.1697, 0.6436], ["O", 0.2059, 0.3328, 0.954], ["O", 0.891, 0.6378, 0.6737], ["O", 0.0882, 0.8819, 0.6294], ["Tm", 0.1616, 0.2439, 0.5605], ["O", 0.8684, 0.37, 0.6846], ["O", 0.5153, 0.9402, 0.7488], ["O", 0.7295, 0.7808, 0.5566], ["O", 0.065, 0.4134, 0.6389], ["O", 0.3857, 0.0476, 0.9367], ["O", 0.8898, 0.0422, 0.525], ["O", 0.1645, 0.5602, 0.9656], ["O", 0.4702, 0.583, 0.534], ["O", 0.5318, 0.5235, 0.8848], ["Tm", 0.9955, 0.5046, 0.6955], ["O", 0.3297, 0.8261, 0.9661], ["O", 0.5597, 0.9673, 0.6421], ["O", 0.129, 0.3743, 0.873], ["O", 0.1493, 0.1543, 0.8692], ["Tm", 0.9032, 0.7371, 0.5406], ["O", 0.3235, 0.9671, 0.8316], ["O", 0.2357, 0.6867, 0.5251], ["Zr", 0.6702, 0.7968, 0.9179], ["Zr", 0.7299, 0.9567, 0.5287], ["O", 0.309, 0.3509, 0.585], ["O", 0.988, 0.1831, 0.582], ["Zr", 0.0265, 0.0731, 0.7519], ["O", 0.2046, 0.9422, 0.9036], ["O", 0.4479, 0.2488, 0.9054], ["Zr", 0.081, 0.4387, 0.9289], ["Zr", 0.3011, 0.2829, 0.7624], ["O", 0.3913, 0.2362, 0.8149], ["O", 0.994, 0.6877, 0.5996], ["Zr", 0.3043, 0.0335, 0.5292], ["Tm", 0.2627, 0.1884, 0.9198], ["O", 0.4091, 0.0806, 0.5799], ["Zr", 0.1705, 0.7531, 0.5823], ["O", 0.4475, 0.6958, 0.8022]]}, "structure_after_r2scan": {"lattice_angstrom": [[11.81, 0.0, 0.0], [0.0, 11.81, 0.0], [0.0, 0.0, 31.866]], "sites_fractional": [["In", 0.9887, 0.9744, 0.4801], ["In", 0.2872, 0.2821, 0.4576], ["In", 0.9663, 0.4351, 0.4839], ["In", 0.2616, 0.769, 0.467], ["In", 0.5151, 0.9918, 0.4579], ["In", 0.7462, 0.2252, 0.4557], ["In", 0.5048, 0.5208, 0.4693], ["In", 0.7463, 0.7381, 0.4454], ["P", 0.114, 0.374, 0.4236], ["P", 0.3861, 0.1286, 0.4158], ["P", 0.116, 0.8757, 0.4234], ["P", 0.3742, 0.6337, 0.4191], ["P", 0.6222, 0.3775, 0.4219], ["P", 0.8915, 0.1097, 0.4182], ["P", 0.6254, 0.875, 0.4064], ["P", 0.8902, 0.6014, 0.4195], ["In", 0.0012, 0.2488, 0.3721], ["In", 0.2467, 0.9996, 0.3736], ["In", 0.9978, 0.7446, 0.3731], ["In", 0.2444, 0.5021, 0.3743], ["In", 0.5063, 0.2565, 0.37], ["In", 0.7588, 0.0065, 0.3687], ["In", 0.4935, 0.7453, 0.368], ["In", 0.7509, 0.498, 0.3721], ["P", 0.125, 0.125, 0.3243], ["P", 0.375, 0.375, 0.3243], ["P", 0.125, 0.625, 0.3243], ["P", 0.375, 0.875, 0.3243], ["P", 0.625, 0.125, 0.3243], ["P", 0.875, 0.375, 0.3243], ["P", 0.625, 0.625, 0.3243], ["P", 0.875, 0.875, 0.3243], ["In", 0.0, 0.0, 0.278], ["In", 0.25, 0.25, 0.278], ["In", 0.0, 0.5, 0.278], ["In", 0.25, 0.75, 0.278], ["In", 0.5, 0.0, 0.278], ["In", 0.75, 0.25, 0.278], ["In", 0.5, 0.5, 0.278], ["In", 0.75, 0.75, 0.278], ["P", 0.125, 0.375, 0.2316], ["P", 0.375, 0.125, 0.2316], ["P", 0.125, 0.875, 0.2316], ["P", 0.375, 0.625, 0.2316], ["P", 0.625, 0.375, 0.2316], ["P", 0.875, 0.125, 0.2316], ["P", 0.625, 0.875, 0.2316], ["P", 0.875, 0.625, 0.2316], ["In", 0.0, 0.25, 0.1853], ["In", 0.25, 0.0, 0.1853], ["In", 0.0, 0.75, 0.1853], ["In", 0.25, 0.5, 0.1853], ["In", 0.5, 0.25, 0.1853], ["In", 0.75, 0.0, 0.1853], ["In", 0.5, 0.75, 0.1853], ["In", 0.75, 0.5, 0.1853], ["P", 0.125, 0.125, 0.139], ["P", 0.375, 0.375, 0.139], ["P", 0.125, 0.625, 0.139], ["P", 0.375, 0.875, 0.139], ["P", 0.625, 0.125, 0.139], ["P", 0.875, 0.375, 0.139], ["P", 0.625, 0.625, 0.139], ["P", 0.875, 0.875, 0.139], ["In", 0.9983, 0.0042, 0.0911], ["In", 0.2523, 0.2445, 0.0934], ["In", 0.002, 0.4973, 0.0919], ["In", 0.2478, 0.7492, 0.0921], ["In", 0.4982, 0.0027, 0.0925], ["In", 0.7523, 0.2535, 0.0915], ["In", 0.5058, 0.4972, 0.0923], ["In", 0.7409, 0.7547, 0.0915], ["P", 0.121, 0.3608, 0.0469], ["P", 0.3785, 0.1278, 0.0433], ["P", 0.134, 0.8851, 0.045], ["P", 0.3636, 0.6095, 0.0472], ["P", 0.6532, 0.4003, 0.0465], ["P", 0.8699, 0.1251, 0.0423], ["P", 0.6118, 0.8764, 0.0423], ["P", 0.8757, 0.6321, 0.0446], ["In", 0.0254, 0.2191, 0.9962], ["In", 0.2759, 0.9868, 0.9924], ["In", 0.9726, 0.7875, 0.0046], ["In", 0.2699, 0.4498, 0.9995], ["In", 0.5252, 0.2634, 0.0111], ["In", 0.7338, 0.007, 0.9942], ["In", 0.4616, 0.7552, 0.0026], ["In", 0.7808, 0.5527, 0.9805], ["O", 0.9645, 0.7226, 0.8366], ["Tm", 0.4423, 0.362, 0.8543], ["O", 0.8384, 0.8523, 0.487], ["Zr", 0.4672, 0.756, 0.7464], ["O", 0.4764, 0.786, 0.5843], ["O", 0.6999, 0.052, 0.5772], ["O", 0.7872, 0.2825, 0.7736], ["O", 0.9729, 0.9514, 0.8726], ["O", 0.4491, 0.3747, 0.7456], ["Zr", 0.9325, 0.7905, 0.6518], ["O", 0.857, 0.033, 0.7381], ["Tm", 0.294, 0.5154, 0.5389], ["O", 0.0439, 0.7832, 0.7029], ["O", 0.4204, 0.4068, 0.647], ["O", 0.4347, 0.3999, 0.9795], ["O", 0.7983, 0.6937, 0.9394], ["O", 0.141, 0.1807, 0.7803], ["Zr", 0.5163, 0.5189, 0.945], ["O", 0.6781, 0.4457, 0.9442], ["Tm", 0.0254, 0.9967, 0.58], ["Zr", 0.515, 0.4548, 0.6927], ["Zr", 0.1465, 0.5081, 0.8309], ["O", 0.6624, 0.5147, 0.6657], ["O", 0.6154, 0.1521, 0.7836], ["O", 0.836, 0.7974, 0.7713], ["O", 0.989, 0.1823, 0.7052], ["O", 0.7715, 0.7807, 0.869], ["O", 0.8754, 0.9274, 0.6111], ["O", 0.4151, 0.1708, 0.6561], ["O", 0.6507, 0.9482, 0.9363], ["O", 0.9096, 0.5036, 0.9325], ["Zr", 0.2424, 0.1296, 0.6768], ["O", 0.356, 0.4232, 0.4852], ["O", 0.2352, 0.2885, 0.6981], ["O", 0.3113, 0.5041, 0.8515], ["O", 0.2519, 0.9102, 0.5697], ["O", 0.3732, 0.1219, 0.7363], ["O", 0.9052, 0.5625, 0.7544], ["Zr", 0.3957, 0.9089, 0.6096], ["O", 0.0384, 0.9118, 0.7879], ["Tm", 0.999, 0.5018, 0.5828], ["O", 0.8897, 0.9257, 0.9754], ["O", 0.1215, 0.0656, 0.5248], ["O", 0.148, 0.0073, 0.7079], ["O", 0.1873, 0.5714, 0.5945], ["O", 0.7442, 0.9854, 0.8146], ["O", 0.9227, 0.5652, 0.5254], ["O", 0.0624, 0.7787, 0.9463], ["O", 0.8238, 0.518, 0.8552], ["O", 0.5709, 0.8816, 0.5079], ["Tm", 0.7192, 0.9119, 0.7424], ["Zr", 0.8399, 0.4431, 0.7982], ["O", 0.2375, 0.4222, 0.7814], ["Tm", 0.0071, 0.7314, 0.7685], ["O", 0.5047, 0.0169, 0.866], ["O", 0.8454, 0.3056, 0.5026], ["O", 0.6172, 0.1489, 0.9734], ["O", 0.0851, 0.5857, 0.8881], ["Zr", 0.4112, 0.6442, 0.8626], ["Tm", 0.8043, 0.3536, 0.9063], ["Zr", 0.3695, 0.9133, 0.8895], ["Tm", 0.7971, 0.1921, 0.7126], ["O", 0.699, 0.1817, 0.8838], ["O", 0.3373, 0.968, 0.6695], ["O", 0.5838, 0.6733, 0.963], ["O", 0.1512, 0.6343, 0.7892], ["O", 0.2974, 0.7673, 0.7269], ["Tm", 0.2373, 0.4482, 0.6439], ["Zr", 0.1998, 0.8473, 0.6835], ["O", 0.0946, 0.4047, 0.5352], ["O", 0.693, 0.4817, 0.7601], ["O", 0.6076, 0.3545, 0.8289], ["Zr", 0.7259, 0.3659, 0.642], ["Zr", 0.7614, 0.1555, 0.8233], ["Tm", 0.8165, 0.2073, 0.5597], ["Zr", 0.8994, 0.6441, 0.8872], ["O", 0.8703, 0.2968, 0.8472], ["O", 0.7849, 0.8584, 0.6781], ["O", 0.6347, 0.3081, 0.6989], ["O", 0.6299, 0.7443, 0.7336], ["O", 0.6642, 0.0599, 0.6975], ["Tm", 0.2775, 0.5779, 0.7464], ["O", 0.4459, 0.5992, 0.7143], ["O", 0.0142, 0.4099, 0.7994], ["Zr", 0.5568, 0.1164, 0.9142], ["Tm", 0.138, 0.9858, 0.8402], ["O", 0.159, 0.154, 0.6239], ["O", 0.3492, 0.9255, 0.4824], ["O", 0.9402, 0.1181, 0.8092], ["Zr", 0.038, 0.2509, 0.8297], ["Zr", 0.871, 0.8762, 0.8293], ["O", 0.0404, 0.8457, 0.5403], ["O", 0.8489, 0.3731, 0.5979], ["Zr", 0.439, 0.2502, 0.6027], ["O", 0.6593, 0.0864, 0.4865], ["O", 0.1707, 0.5393, 0.6969], ["Zr", 0.4929, 0.0456, 0.6949], ["O", 0.2796, 0.749, 0.8771], ["Tm", 0.0329, 0.9578, 0.9337], ["O", 0.1355, 0.0949, 0.9664], ["Tm", 0.7503, 0.6179, 0.7185], ["Zr", 0.57, 0.7296, 0.537], ["Zr", 0.6051, 0.3239, 0.7692], ["O", 0.6016, 0.2946, 0.6018], ["O", 0.9558, 0.2947, 0.9418], ["O", 0.6345, 0.6475, 0.4835], ["O", 0.2792, 0.777, 0.6322], ["O", 0.5046, 0.7824, 0.8877], ["Zr", 0.2116, 0.6955, 0.9328], ["O", 0.3665, 0.6047, 0.9326], ["Zr", 0.729, 0.9975, 0.6374], ["Tm", 0.9782, 0.2484, 0.6432], ["O", 0.2909, 0.2005, 0.5155], ["Tm", 0.4525, 0.0594, 0.801], ["O", 0.7995, 0.1687, 0.6419], ["O", 0.1999, 0.3284, 0.9516], ["O", 0.89, 0.6263, 0.6719], ["O", 0.0842, 0.8711, 0.6295], ["Tm", 0.1519, 0.2446, 0.5575], ["O", 0.8626, 0.3626, 0.684], ["O", 0.5086, 0.9335, 0.7474], ["O", 0.7243, 0.7873, 0.5571], ["O", 0.0614, 0.4071, 0.6381], ["O", 0.3833, 0.0418, 0.9368], ["O", 0.8815, 0.0423, 0.5281], ["O", 0.1563, 0.5552, 0.9653], ["O", 0.4631, 0.5857, 0.532], ["O", 0.5204, 0.5181, 0.8826], ["Tm", 0.9919, 0.4942, 0.6972], ["O", 0.3247, 0.8215, 0.9642], ["O", 0.5494, 0.9598, 0.6414], ["O", 0.1109, 0.3698, 0.8715], ["O", 0.1373, 0.1517, 0.8677], ["Tm", 0.8946, 0.7367, 0.5387], ["O", 0.3173, 0.9599, 0.8306], ["O", 0.2277, 0.688, 0.5244], ["Zr", 0.6611, 0.7913, 0.917], ["Zr", 0.7249, 0.9576, 0.5256], ["O", 0.2988, 0.3458, 0.5842], ["O", 0.9828, 0.1851, 0.58], ["Zr", 0.0186, 0.0633, 0.7498], ["O", 0.2, 0.9494, 0.9029], ["O", 0.4389, 0.2438, 0.9039], ["Zr", 0.0728, 0.4338, 0.9284], ["Zr", 0.2899, 0.2721, 0.7608], ["O", 0.3853, 0.2288, 0.8123], ["O", 0.9863, 0.6883, 0.5972], ["Zr", 0.2913, 0.0305, 0.5264], ["Tm", 0.2525, 0.1787, 0.9189], ["O", 0.4008, 0.0773, 0.5766], ["Zr", 0.1617, 0.7515, 0.5816], ["O", 0.4293, 0.6808, 0.7996]]}, "definitions": "The barrier for holes is the channel's valence edge less the insulator's, and that for electrons is the insulator's conduction edge less the channel's. By our own rule, the glass's valence edge passes over one filled level for every 20 anions, which in oxides usually puts it 0.2 to 0.7 eV under the highest, and with nitrogen can put it further. Its conduction edge passes over up to as many empty levels that are spread over fewer than ten atoms.", "run_times": ["r²SCAN and HSE06 on the channel's crystal in our DFT code (8 atoms): 28 s on 16 vCPUs (AMD EPYC).", "melt, quench and vibrations of the glass with PET-MAD, 6 runs (98 atoms): 2,028 to 2,115 s each on 4 vCPUs (AMD EPYC).", "r²SCAN relaxation of the glass in our DFT code, 6 runs (98 atoms): 185 to 569 s each on 16 vCPUs (AMD EPYC, Intel Xeon).", "levels of the glass in our DFT code, once with HSE06 and twice with dielectric-dependent PBE0, 6 runs (98 atoms): 231 to 616 s each on 16 vCPUs (AMD EPYC, Intel Xeon).", "melt and quench of the insulator on the channel with PET-MAD, 10 runs (240 atoms): 1,136 to 1,668 s each on 16 vCPUs (AMD EPYC).", "r²SCAN relaxation of the stack in our DFT code, 10 runs (240 atoms): 244 to 1,246 s each on 16 vCPUs (AMD EPYC, Intel Xeon)."]}